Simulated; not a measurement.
{"formula": "BaCaZn2In2", "space_group": "P-3m1", "property": "electric field gradients and quadrupole couplings", "method": {"name": "r²SCAN", "program": "dft", "known_error": "In our tests on 74 crystals, 83 quadrupole couplings of various elements lay typically 10% from the measured ones, and within 25% four times in five, though small ones can be far off."}, "notes": ["The gradients are for atoms at rest. Vzz is the tensor's principal value of largest size. A coupling is the size of eQVzz/h, for the isotope's tabulated quadrupole moment Q (Stone, IAEA, INDC(NDS)-0833, 2021).", "Spin–orbit coupling is left out, which can move the gradients at and beside In. In our tests it moved some heavy elements' by next to nothing, and Bi's in Bi₂Se₃ by over half."], "caution": "Some of these results are doubtful; see the notes after them.", "values": {"sites": {"Ba": {"Vzz_1e21_V_per_m2": -4.13, "asymmetry": 0.0, "isotope": "137Ba", "quadrupole_coupling_size_MHz": 23.6, "highest_NQR_line_MHz": 11.8}, "Ca": {"Vzz_1e21_V_per_m2": 0.91, "asymmetry": 0.0, "isotope": "43Ca", "quadrupole_coupling_size_MHz": 0.895, "highest_NQR_line_MHz": 0.192}, "Zn": {"Vzz_1e21_V_per_m2": 5.13, "asymmetry": 0.0, "isotope": "67Zn", "quadrupole_coupling_size_MHz": 15.1, "highest_NQR_line_MHz": 4.54}, "In": {"Vzz_1e21_V_per_m2": 13.2, "asymmetry": 0.0, "Vzz_axis": "along c", "isotope": "115In", "quadrupole_coupling_size_MHz": 246, "highest_NQR_line_MHz": 41.0}}}, "structure": {"cell": {"a": 4.806, "c": 8.19}, "sites": [["Ba", "1a", 0, 0, 0], ["Ca", "1b", 0, 0, 0.5], ["Zn", "2d", "1/3", "2/3", 0.3097], ["In", "2d", "1/3", "2/3", 0.7001]], "relaxed_in": "r²SCAN", "starting_structure": "a calculated one from the Alexandria database"}, "ground_state": {"method": "r²SCAN", "program": "dft", "energy_above_hull_meV_per_atom": 15, "magnetic_order": "none"}, "notes_on_the_results": {"notes": ["By Löwdin's projections, In's p orbital along the axis of Vzz holds 0.86 electrons, and the two across it 1.03 each on average. These counts move charge from anions to cations, so they compare only between sites with like neighbours, and to about 0.03 electron. In our tests an imbalance of under 0.2 electron followed the gradient poorly.", "At Ba, Ca and Zn, a coarser mesh of k-points may change the gradient by up to a quarter, or by 0.04 × 10²¹ V/m² where it is small."]}, "run_times": {"this_property": ["r²SCAN single point with electric field gradients (6 atoms, 2,890 k-points): 14 s on 16 vCPUs (AMD EPYC).", "r²SCAN single point with electric field gradients (6 atoms, 1,352 k-points): 17 s on 4 vCPUs (AMD EPYC).", "r²SCAN single point (6 atoms, 600 k-points): 14 s on 4 vCPUs (AMD EPYC).", "Together these used 5.8 vCPU-minutes."]}}